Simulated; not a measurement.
{"formula": "Cs2TlSbF6", "space_group": "R3", "property": "relaxed structure and formation energy", "method": {"name": "r²SCAN", "program": "our DFT code", "known_error": "On oxides and halides in our tests, it missed measured formation enthalpies by 0.07 eV per atom and volumes by 1% on average. Its competing phases and elements may have used any of our builds. Put on one zero, their energies agreed within 0.13 meV per atom in nine of ten, but about one magnetic run in fifty ended in another state."}, "notes": ["A learned potential took the relaxation's first steps, and DFT finished it. No distortion of lower symmetry was looked for, except any that an order of spins or orbitals brings, so the crystal may be unstable against one.", "The values with spin–orbit coupling rest on a further run, with no atom moved. All the others leave it out. In our tests on six compounds, our DFT code and VASP differed by 0.01 eV per atom on average in the coupling's effect on the formation energy.", "The hull is built from a list of measured and predicted phases of these elements, in the same method. Most of those were relaxed by a learned potential and then loosely by DFT, which in a few left the potential's cell as it was.", "Without spin–orbit coupling, which lowers free atoms of Tl, Pb, Bi and Po, the cohesive energy is too high.", "A label such as Cs1 counts that element's sites, in the structure's order.", "The formation energy is relative to bcc Cs, hcp Tl, rhombohedral Sb and F₂ molecules.", "Without spin–orbit coupling, the gap in r²SCAN of a halide of Tl or Pb is typically about 10% too narrow.", "With spin–orbit coupling a gap in r²SCAN is usually too narrow, so it needn't be nearer the real one than the gap without."], "structure": {"cell": {"a": 6.992, "c": 15.861}, "sites": [["Cs", "3a", 0, 0, 0], ["Cs", "3a", 0, 0, 0.4967], ["Tl", "3a", 0, 0, 0.2433], ["Sb", "3a", 0, 0, 0.7585], ["F", "9b", 0.1033, 0.3609, 0.8086], ["F", "9b", 0.1542, 0.7346, 0.3439]], "relaxed_in": "r²SCAN", "before_relaxation": {"source": "a calculated one from the Alexandria database", "space_group": "R3", "cell": {"a": 7.07, "c": 16.282}, "sites": [["Cs", "3a", 0, 0, 0], ["Cs", "3a", 0, 0, 0.4955], ["Tl", "3a", 0, 0, 0.2408], ["Sb", "3a", 0, 0, 0.751], ["F", "9b", 0.098, 0.3451, 0.8093], ["F", "9b", 0.1477, 0.7332, 0.3369]]}}, "values": {"formation_energy_eV_per_atom": -2.592, "energy_above_hull_meV_per_atom": 55, "cohesive_energy_eV_per_atom": 3.72, "band_gap_eV": 4.24, "gap_is_direct": false, "least_direct_gap_eV": 4.31, "density_g_per_cm3": 5.24, "volume_Å3_per_atom": 22.38, "magnetic_order": "none", "formation_energy_with_spin_orbit_eV_per_atom": -2.57, "band_gap_with_spin_orbit_eV": 3.82, "least_direct_gap_with_spin_orbit_eV": 3.83, "dimensions_of_bonding": 3, "is_polar": true, "nearest_neighbours_Å": {"Sb–F": 2.01, "Tl–F": 2.51, "Cs–F": 2.96}, "neighbours": {"Cs1": "9 F (3 at 2.96, 3 at 3.15 and 3 at 3.78 Å) [3 more F at 3.92 Å]", "Cs2": "9 F (3 at 2.98, 3 at 3.25 and 3 at 3.53 Å) [3 more F at 4.05 Å]", "Tl": "3 F at 2.51 Å [TlF₃ trigonal pyramid]", "Sb": "6 F (3 at 2.01 and 3 at 2.39 Å)", "F1": "1 Sb at 2.39 Å, 1 Tl at 2.51 Å (Sb–F–Tl 147°) and 3 Cs (1 at 2.96, 1 at 2.98 and 1 at 3.78 Å)", "F2": "1 Sb at 2.01 Å and 3 Cs (1 at 3.15, 1 at 3.25 and 1 at 3.53 Å)"}, "shortest_distances_of_other_pairs_Å": {"Cs–Sb": 3.83, "Cs–Tl": 3.86}, "lowest_mixture_of_other_formulas": [{"formula": "Cs2SbF5", "space_group": "Cmcm", "share_of_atoms": 0.8, "formation_energy_eV_per_atom": -2.838, "structure_is_from": "the Materials Project"}, {"formula": "TlF", "space_group": "Pbcm", "share_of_atoms": 0.2, "formation_energy_eV_per_atom": -1.882, "structure_is_from": "the Materials Project"}], "energy_above_that_mixture_meV_per_atom": 55}, "notes_on_the_results": {"notes": ["Through its 3 F, Tl shares corners with 3 Sb. Through its 6 F, Sb shares corners with 3 Tl. That count leaves out Cs.", "Another structure of this formula, one from the Materials Project in space group Fm-3m, lies 44 meV per atom above the crystal.", "No moments survive from a start with parallel spins.", "The band gap is indirect, from Γ to the zone-boundary point k = (0, 0.5, 1). The least direct gap lies at Γ. Here k is in the reciprocal axes of the conventional cell."]}, "run_times": {"relaxation_and_ground_state": ["The learned potential PET-MAD, first guess at the structure, which DFT may not use (10 atoms): 8 s on 4 vCPUs (AMD EPYC).", "Our DFT code, r²SCAN single point, 3 runs (10 atoms): from 8 s (3×3×3 k-mesh) to 21 s (162 k-points) on 4 vCPUs (Intel Xeon), summing to 45 s.", "Our DFT code, r²SCAN relaxation (10 atoms, 50 k-points, 6 steps): 29 s on 4 vCPUs (Intel Xeon).", "Our DFT code, r²SCAN single point with band energies, 2 runs (10 atoms, 50 k-points): 13 s (bands at 12 k-points) and 33 s (bands at 71 k-points) on 4 vCPUs (Intel Xeon).", "Our DFT code, r²SCAN+SOC single point with band energies (10 atoms, 3×3×3 k-mesh, bands at 8 k-points): 28 s on 4 vCPUs (Intel Xeon).", "Our DFT code, r²SCAN+SOC single point with band energies (10 atoms, 3×3×3 k-mesh, with a search for the band edges over many further k-points): 15 s on 16 vCPUs (Intel Xeon).", "Together these used 14 vCPU-minutes."]}}